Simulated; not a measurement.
{"formula": "Y4GaSe3", "space_group": "Pm-3m", "property": "electric field gradients and quadrupole couplings", "method": {"name": "r²SCAN", "program": "dft", "known_error": "In our tests on 74 crystals, 83 quadrupole couplings of various elements lay typically 10% from the measured ones, and within 25% four times in five, though small ones can be far off."}, "notes": ["The gradients are for atoms at rest. Vzz is the tensor's principal value of largest size. A site's number counts its element's sites in the structure's order."], "caution": "Some of these results are doubtful; see the notes after them.", "values": {"sites": {"Y1": {"Vzz_1e21_V_per_m2": 0.0}, "Y2": {"Vzz_1e21_V_per_m2": -6.63, "asymmetry": 0.0}, "Ga": {"Vzz_1e21_V_per_m2": 0.0}, "Se": {"Vzz_1e21_V_per_m2": 4.39, "asymmetry": 0.0, "Vzz_axis": "along ⟨100⟩ (towards a neighbouring Y)"}}}, "structure": {"cell": {"a": 5.798}, "sites": [["Y", "1a", 0, 0, 0], ["Y", "3c", 0, 0.5, 0.5], ["Ga", "1b", 0.5, 0.5, 0.5], ["Se", "3d", 0.5, 0, 0]], "relaxed_in": "r²SCAN", "starting_structure": "a calculated one from the Alexandria database"}, "ground_state": {"method": "r²SCAN", "program": "dft", "energy_above_hull_meV_per_atom": 4, "magnetic_order": "none"}, "notes_on_the_results": {"notes": ["Among the atoms of Se, Vzz lies along 3 different directions.", "By Löwdin's projections, Se's p orbital along the axis of Vzz holds 1.55 electrons, and the two across it 1.57 each on average. These counts move charge from anions to cations, so they compare only between sites with like neighbours, and to about 0.03 electron. In our tests an imbalance of under 0.2 electron followed the gradient poorly.", "At Y2, a coarser mesh of k-points may change the gradient by up to a quarter, or by 0.04 × 10²¹ V/m² where it is small."]}, "run_times": {"this_property": ["r²SCAN single point with electric field gradients, 2 runs (8 atoms): 15 s (11×11×11 k-mesh) and 18 s (2,048 k-points) on 4 vCPUs (AMD EPYC).", "r²SCAN single point (8 atoms, 500 k-points): 13 s on 4 vCPUs (AMD EPYC).", "Together these used 3.1 vCPU-minutes."]}}